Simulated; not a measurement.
{"title": "Later ligand exchange, on hydroxylated α-Al₂O₃(0001), with 15.3 bridging OH per nm²: first AlMe₂Cl monomer binds at O–H and loses Me as CH₄; and in this step the grafted group loses Me as CH₄ to another O–H", "sort": "later ligand exchange", "process": "Steps of this sort occur in a precursor's half-cycle of atomic layer deposition. These molecules and this surface are one of many combinations that were calculated for comparison, and need not be a working process.", "equation": "O–H* + O–AlMeCl* → (O)₂AlCl* + CH₄", "notation": "A star marks what is bound to the surface. The atoms before a grafted atom count the surface's hydrogens that its ligands have taken, and it may be bonded to more. Me is methyl.", "surface": "hydroxylated α-Al₂O₃(0001), with 15.3 bridging OH per nm², carrying the product of O–H* + AlMe₂Cl → O–AlMeCl* + CH₄. Its Al atom is bonded to one O and two OH of the face's own", "molecules": ["AlMe₂Cl, chlorodimethylaluminium (DMAC)", "CH₄, methane"], "series": [{"series": "on several surfaces: first AlMe₂Cl monomer binds at X–H and loses Me as CH₄; and in this step the grafted group loses Me as CH₄ to another X–H", "what_changes": "the surface", "here": "hydroxylated α-Al₂O₃(0001), with 15.3 bridging OH per nm²"}, {"series": "on hydroxylated α-Al₂O₃(0001), with 15.3 bridging OH per nm²: first a precursor of Al binds at O–H and loses Me as CH₄; and in this step the grafted group loses Me as CH₄ to another O–H", "what_changes": "the rest of the precursor", "here": "AlMe₂Cl monomer"}, {"series": "on hydroxylated α-Al₂O₃(0001), with 15.3 bridging OH per nm²: AlMe₂Cl monomer loses one Me after another, the first as it arrives from the gas", "what_changes": "the number of ligands already lost", "here": 1}], "method": {"slab": "The slab was cut from the bulk crystal, with 4 Al–O₃–Al layers, of which the lowest is held. Each outer Al was replaced by three H. Its back is bare and relaxed. The cell has r²SCAN+rVV10's own lattice constants. For this record DFT relaxed all but the 35 held atoms of the slab's 159 (Al₅₀CH₂₃O₈₄Cl), in a periodic cell of 12.58 by 12.58 Å at 120° (1.37 nm²) that is 22.5 Å high.", "dft": "Plane-wave PAW DFT in our DFT code, with a cutoff of 540 eV (around which the plane waves fade out), the Γ point alone, Gaussian smearing of 0.01 eV and a dipole correction. Each gas is one molecule in a box, at the same cutoff. Structures were converged on r²SCAN+rVV10's own forces, to 0.03 eV/Å unless a doubt says otherwise, by our optimiser, in which a learned potential only chooses the next point. Each energy is then a single point with a search for lower electronic states, magnetic ones included. The values in HSE06-D3(BJ), rev-vdW-DF2, RPBE and ωB97M-V are such single points on r²SCAN+rVV10's structures, and not those methods' own minima or saddles. RPBE has no dispersion term, so can put a state that dispersion binds, as it does a large adsorbed molecule, far too high.", "search": "Paths were searched with the potential PET-MAD (PET-MAD-S 1.6, learned from r²SCAN without spin), with D3(BJ) added. From 9 choices of reacting atoms it relaxed 211 poses with the bonds half made, tried to climb from 32 of them to saddles, and drove the bonds from 20 other starts, and found 42 paths, repeats included. The choices were of these sorts: at an OH bonded to three Al, with that group's own hydrogen; at an OH bonded to two Al, with that group's own hydrogen; at an OH bonded to three Al, with the proton of a neighbour, an OH bonded to two Al; at an OH bonded to two Al, with the proton of a neighbour, an OH bonded to two Al; at an OH bonded to three Al, with the proton of a neighbour, an OH bonded to three Al. A second learned potential made 149 further searches for saddles. 3 of the lowest paths were then tried in DFT. The record gives one that runs downhill from the gas if there is one, and otherwise the lowest, preferring those without side reactions. Each saddle has a negative curvature in DFT, and was followed down on both sides. A lower path, or another reaction altogether, may exist.", "zero_point_terms": "They are harmonic, from the vibrations of 13 atoms at and around the reacting bonds, with all the others held. Each is for r²SCAN+rVV10's own states, and needn't suit a method whose value is between others.", "warnings": "The optimiser's points go through the program's interface for dynamics, which can warn of a trajectory's energy whenever the search jumps to an unrelated structure. A real change of electronic state at a given structure shows against its single point, and is then listed as a doubt."}, "known_errors": ["This sort of step missed our check against measurements. Against 4 measured apparent activation energies, of silanes with silica's OH and of water with Al–CH₃, with zero-point terms added, r²SCAN+rVV10 was off by 0.27 eV on average (31% of their mean size), and too low in 2. On the same structures the error was 0.26 eV (30%) in HSE06-D3(BJ), 0.28 eV (33%) in rev-vdW-DF2, 0.48 eV (56%) in RPBE. Of 5 differences over 0.3 eV between those cases, r²SCAN+rVV10 had the right sign in 3, and was off by 0.45 eV (55%) on average. One reference was measured in supercritical CO₂, and one is our slope through two measured rates. No barrier of a metal precursor, or on a nitride, was checked. As a rough test of energies, one molecule's ligand exchanges in r²SCAN+rVV10 released this share of a whole cycle's measured heat, which includes the film's condensation: 72% for Al₂O₃.", "In 97 random steps of this kind, searched with one potential, a second search with twice the tries found a path more than 0.1 eV lower, or one with no barrier, in 16, where barriers averaged 0.9 eV. Three slower ones hadn't ended, and neither search can find a mechanism that wasn't among its routes.", "On our structures, mostly of non-metals, VASP's single points repeated 133 of r²SCAN+rVV10's barriers to 0.008 eV on average (1% of their mean size), and 159 reaction energies to 0.012 eV (1%). A finer k-mesh moved such values by under 0.01 eV on average (under 1%), and by 0.17 eV at most.", "Energies are electronic ones, extrapolated to no smearing, with no zero-point, thermal or entropy terms and no spin–orbit coupling. They hold for this slab and coverage, and the slab's size wasn't varied for this case."], "reacting_bonds": {"site_and_mechanism": "at an OH bonded to three Al, with the proton of a neighbour, an OH bonded to three Al", "bonds_to_form": ["H144–C155"], "bonds_to_break": ["O124–H144", "Al154–C155"]}, "outcome": "One saddle was found on the path.", "values": [{"quantity": "barrier", "definition": "The energy of the saddle less that of the surface before the step.", "eV": {"r²SCAN+rVV10": 0.55, "HSE06-D3(BJ)": 0.6, "rev-vdW-DF2": 0.55, "RPBE": 0.6, "ωB97M-V": 0.7}, "agreement": "The slab's 4 methods with dispersion span 0.15 eV, or 27% of r²SCAN+rVV10's value.", "zero_point_term_to_add_eV": {"r²SCAN+rVV10": -0.12}}, {"quantity": "reverse barrier", "definition": "The energy of the saddle less that of the path's end.", "eV": {"r²SCAN+rVV10": 2.04, "HSE06-D3(BJ)": 2.07, "rev-vdW-DF2": 2.0, "RPBE": 2.23, "ωB97M-V": 2.18}, "agreement": "The slab's 4 methods with dispersion span 0.18 eV, or 9% of r²SCAN+rVV10's value.", "zero_point_term_to_add_eV": {"r²SCAN+rVV10": -0.11}}, {"quantity": "reaction energy", "definition": "The energy of the products apart less that of the surface before the step. It's negative where the step releases energy. The surface after was relaxed from this path's end, and may not be in its lowest form.", "eV": {"r²SCAN+rVV10": -1.3, "HSE06-D3(BJ)": -1.26, "rev-vdW-DF2": -1.28, "RPBE": -1.7, "ωB97M-V": -1.28}, "agreement": "The slab's 4 methods with dispersion agree on the sign, and span 0.04 eV, or 3% of r²SCAN+rVV10's value. RPBE, without dispersion, has the same sign as r²SCAN+rVV10.", "zero_point_term_to_add_eV": {"r²SCAN+rVV10": -0.05}}, {"quantity": "reaction energy before anything leaves", "definition": "The energy of the path's end less that of the surface before the step.", "eV": {"r²SCAN+rVV10": -1.5, "HSE06-D3(BJ)": -1.47, "rev-vdW-DF2": -1.45, "RPBE": -1.64, "ωB97M-V": -1.48}, "agreement": "The slab's 4 methods with dispersion agree on the sign, and span 0.05 eV, or 3% of r²SCAN+rVV10's value. RPBE, without dispersion, has the same sign as r²SCAN+rVV10.", "zero_point_term_to_add_eV": {"r²SCAN+rVV10": -0.01}}, {"quantity": "desorption energy of what leaves", "definition": "The energy of the products apart less that of the path's end. It includes the surface's relaxation afterwards, and no barrier to it was searched for.", "eV": {"r²SCAN+rVV10": 0.19, "HSE06-D3(BJ)": 0.22, "rev-vdW-DF2": 0.17, "RPBE": -0.07, "ωB97M-V": 0.2}, "agreement": "The slab's 4 methods with dispersion agree on the sign, and span 0.05 eV, or 26% of r²SCAN+rVV10's value. RPBE, without dispersion, has the opposite sign to r²SCAN+rVV10.", "zero_point_term_to_add_eV": {"r²SCAN+rVV10": -0.04}}], "rate_constants": {"about": "log₁₀ of rates in s⁻¹ over one saddle at one site, by harmonic transition-state theory. Each takes its method's energies, and r²SCAN+rVV10's quantum vibrations of the atoms that the zero-point terms cover, with those under 50 cm⁻¹ raised to that. The spread is that of the methods with dispersion. It isn't the whole error, since tunnelling, other paths, anharmonic motion and the other atoms' entropy are left out. None is given where a barrier is too low for the theory, or from a molecule that the method binds by under 3kT. They haven't been checked against measurements, and aren't rates of growth or etching.", "tables": [{"of": "From the surface before the step over the saddle.", "rates": [{"celsius": 100, "log10_per_second": {"r²SCAN+rVV10": 6.7, "HSE06-D3(BJ)": 6.0, "rev-vdW-DF2": 6.7, "RPBE": 6.0, "ωB97M-V": 4.6}, "spread_in_decades": 2.1}, {"celsius": 200, "log10_per_second": {"r²SCAN+rVV10": 8.0, "HSE06-D3(BJ)": 7.4, "rev-vdW-DF2": 8.0, "RPBE": 7.4, "ωB97M-V": 6.3}, "spread_in_decades": 1.7}, {"celsius": 300, "log10_per_second": {"r²SCAN+rVV10": 8.8, "HSE06-D3(BJ)": 8.3, "rev-vdW-DF2": 8.8, "RPBE": 8.3, "ωB97M-V": 7.4}, "spread_in_decades": 1.4}, {"celsius": 400, "log10_per_second": {"r²SCAN+rVV10": 9.4, "HSE06-D3(BJ)": 9.0, "rev-vdW-DF2": 9.4, "RPBE": 9.0, "ωB97M-V": 8.2}, "spread_in_decades": 1.2}]}, {"of": "Backwards from the path's end over the saddle. The molecule can desorb instead, so this doesn't rank gases by how readily they react.", "rates": [{"celsius": 100, "log10_per_second": {"r²SCAN+rVV10": -15.0, "HSE06-D3(BJ)": -15.4, "rev-vdW-DF2": -14.4, "RPBE": null, "ωB97M-V": -16.9}, "spread_in_decades": 2.5}, {"celsius": 200, "log10_per_second": {"r²SCAN+rVV10": -9.6, "HSE06-D3(BJ)": -9.9, "rev-vdW-DF2": -9.1, "RPBE": null, "ωB97M-V": -11.0}, "spread_in_decades": 1.9}, {"celsius": 300, "log10_per_second": {"r²SCAN+rVV10": null, "HSE06-D3(BJ)": -6.2, "rev-vdW-DF2": null, "RPBE": null, "ωB97M-V": -7.2}}]}]}, "notes": ["A separate search over sites and conformers found no product of this equation alone that lies more than 0.05 eV below this path's."], "states": {"about": "All of these are r²SCAN+rVV10's, unless a key names another method. An atom's number is its place in the cell, and a bonded neighbour is any atom within about 1.3 times the sum of the covalent radii, which at a saddle can be a mere contact. Energies count from the surface before the step, with any arriving gas far away. An imaginary wavenumber is from DFT's curvature along a direction that the optimiser's model gave, so its size is a lower limit. Stiff vibrations are the harmonic ones above 1300 cm⁻¹, of the atoms around the reacting bonds alone. A slab's gap and edges are those of the whole thin slab at its k-points, surface states and underside included, so they aren't the material's own. Where a molecule has no bound empty level, its LUMO is a state of its box. The dipole is the whole cell's, and is positive where its positive end is on top.", "in_order": [{"state": "the surface before the step", "is": "a minimum", "energy_eV": 0.0, "lengths_Å": {"H144–C155": 2.29, "O124–H144": 0.97, "Al154–C155": 2.0}, "stiff_vibrations_per_cm": [1458, 1465, 2966, 3035, 3068, 3603, 3752], "bonded_neighbours_Å": {"O124": "H144 0.97, Al110 1.89, Al103 2.00, Al154 2.05", "H144": "O124 0.97", "Al154": "O128 1.74, O116 1.92, O124 2.05, C155 2.00, Cl159 2.38", "C155": "H156 1.09, H158 1.10, H157 1.10, Al154 2.00"}, "bader_charges_e": {"O124": -1.49, "H144": 0.59, "Al154": 2.52, "C155": -0.69}, "gap_eV": {"r²SCAN+rVV10": 4.98, "HSE06-D3(BJ)": 5.6}, "band_edges_from_the_vacuum_eV": {"r²SCAN+rVV10": {"highest_filled": -6.27, "lowest_empty": -1.29}, "HSE06-D3(BJ)": {"highest_filled": -6.87, "lowest_empty": -1.27}}, "dipole_e_Å": -0.03}, {"state": "the path's start", "is": "a minimum", "energy_eV": 0.0, "lengths_Å": {"H144–C155": 2.29, "O124–H144": 0.97, "Al154–C155": 2.0}}, {"state": "the saddle", "is": "a saddle", "energy_eV": 0.55, "lengths_Å": {"H144–C155": 1.43, "O124–H144": 1.19, "Al154–C155": 2.23}, "angles_deg": {"O124–H144–C155": 158, "Al154–C155–H144": 55}, "imaginary_wavenumber_per_cm": 1086, "stiff_vibrations_per_cm": [1447, 1449, 1816, 2983, 3051, 3121, 3630], "bonded_neighbours_Å": {"O124": "H144 1.19, Al110 1.85, Al154 1.89, Al103 1.95", "H144": "O124 1.19, Al154 1.83", "Al154": "O128 1.73, O116 1.88, O124 1.89, H144 1.83, C155 2.23, Cl159 2.30", "C155": "H158 1.09, H156 1.10, H157 1.10, Al154 2.23"}, "bader_charges_e": {"O124": -1.59, "H144": 0.47, "Al154": 2.55, "C155": -0.61}, "gap_eV": {"r²SCAN+rVV10": 5.16, "HSE06-D3(BJ)": 5.76}, "dipole_e_Å": 0.19}, {"state": "the path's end", "is": "a minimum", "energy_eV": -1.5, "lengths_Å": {"H144–C155": 1.09, "O124–H144": 3.72, "Al154–C155": 4.99}, "bonded_neighbours_Å": {"O124": "Al154 1.71, Al110 1.80, Al103 1.89", "H144": "C155 1.09", "Al154": "O124 1.71, O128 1.73, O116 1.84, Cl159 2.15", "C155": "H158 1.09, H144 1.09, H156 1.09, H157 1.09"}, "bader_charges_e": {"O124": -1.71, "H144": 0.04, "Al154": 2.56, "C155": -0.02}, "gap_eV": {"r²SCAN+rVV10": 5.26, "HSE06-D3(BJ)": 6.0}, "dipole_e_Å": 0.28}, {"state": "the surface after the step", "is": "a minimum", "stiff_vibrations_per_cm": [3709], "bonded_neighbours_Å": {"O124": "Al154 1.71, Al110 1.80, Al103 1.89", "Al154": "O124 1.71, O128 1.73, O116 1.84, Cl159 2.15"}, "bader_charges_e": {"O124": -1.71, "Al154": 2.56}, "gap_eV": {"r²SCAN+rVV10": 5.29, "HSE06-D3(BJ)": 6.03}, "band_edges_from_the_vacuum_eV": {"r²SCAN+rVV10": {"highest_filled": -6.34, "lowest_empty": -1.06}, "HSE06-D3(BJ)": {"highest_filled": -7.1, "lowest_empty": -1.08}}, "dipole_e_Å": 0.25}, {"state": "the leaving gas", "is": "a molecule of CH₄", "lengths_Å": {"H144–C155": 1.09}, "bonded_neighbours_Å": {"H144": "C155 1.09", "C155": "H156 1.09, H158 1.09, H157 1.09, H144 1.09"}, "bader_charges_e": {"H144": -0.01, "C155": 0.02}, "homo_lumo_gap_eV": {"r²SCAN+rVV10": 9.74, "HSE06-D3(BJ)": 10.18}}]}, "structures": {"about": "Positions in Å of the reacting groups and the atoms that hold them, with the vacuum along +z. The slab is periodic in its plane, so two bonded atoms may be printed a cell apart. The minima and saddles are r²SCAN+rVV10's.", "the path's start": "Al103 5.42 8.32 11.35; Al110 2.66 7.79 11.69; O116 6.00 5.22 12.79; O124 4.23 7.31 12.62; O128 3.20 4.67 12.61; H144 4.23 7.87 13.40; Al154 4.31 5.53 13.65; C155 3.58 6.58 15.19; H156 2.96 5.93 15.81; H157 3.01 7.50 15.00; H158 4.41 6.87 15.85; Cl159 5.05 3.90 15.20", "the saddle": "Al103 5.39 8.30 11.40; Al110 2.69 7.79 11.70; O116 6.04 5.21 12.73; O124 4.23 7.28 12.58; O128 3.19 4.68 12.62; H144 4.01 7.40 13.75; Al154 4.36 5.62 13.48; C155 3.66 7.01 15.08; H156 2.91 6.28 15.43; H157 3.16 7.98 15.10; H158 4.45 7.02 15.83; Cl159 4.94 4.23 15.21", "the path's end": "Al103 5.36 8.30 11.43; Al110 2.70 7.81 11.73; O116 6.04 5.19 12.71; O124 4.21 7.35 12.60; O128 3.20 4.69 12.60; H144 1.60 8.61 14.92; Al154 4.38 5.77 13.24; C155 0.86 8.34 15.67; H156 0.32 7.45 15.36; H157 0.15 9.16 15.82; H158 1.37 8.13 16.62; Cl159 4.48 5.59 15.38"}, "run_times": ["search for the lowest product with the learned potential PET-MAD and D3(BJ), 2 runs (159 to 164 atoms): 298 to 335 s each on 16 vCPUs (Intel Xeon).", "first guesses at the step's saddles with the learned potential PET-MAD and D3(BJ), 2 runs (159 to 164 atoms): 379 to 577 s each on 16 vCPUs (Intel Xeon).", "relaxations with a learned potential, and not DFT, 2 runs (154 to 159 atoms): 13 to 38 s each on one shared H100.", "checks of the proposed structures with the learned potential PET-MAD and D3(BJ), 3 runs (159 to 164 atoms): 46 to 131 s each on 8 vCPUs (AMD EPYC, Intel Xeon).", "r²SCAN+rVV10 relaxation in our DFT code, with the learned potential PET-MAD choosing the steps, 11 runs (154 to 159 atoms): 34 to 94 s each on 16 vCPUs (AMD EPYC).", "r²SCAN+rVV10 single point in our DFT code, with a search for lower electronic states, 16 runs (154 to 159 atoms): 45 to 77 s each on 16 vCPUs (AMD EPYC).", "r²SCAN+rVV10 relaxation of a molecule in our DFT code, with the learned potential PET-MAD choosing the steps, 3 runs (5 to 10 atoms): 15 to 18 s each on 8 vCPUs (AMD EPYC, Intel Xeon).", "r²SCAN+rVV10 single point of a molecule in our DFT code, with a search for lower electronic states, 3 runs (5 to 10 atoms): 17 to 27 s each on 8 vCPUs (AMD EPYC).", "search for the step's paths with the learned potential PET-MAD and D3(BJ) (159 atoms): 5,999 s on 16 vCPUs (AMD EPYC).", "searches for saddles and their ends with a learned potential, and not DFT, 3 runs (159 atoms): 20 to 150 s each on one shared H100.", "turning groups about their bonds, with no energies: 2 s on 4 vCPUs (Intel Xeon).", "r²SCAN+rVV10 search for saddles and their ends in our DFT code, with the learned potential PET-MAD choosing the steps (159 atoms): 758 s on 16 vCPUs (AMD EPYC).", "rev-vdW-DF2 single point of a molecule in our DFT code, with a search for lower electronic states (5 atoms): 11 s on 8 vCPUs (AMD EPYC).", "RPBE single point of a molecule in our DFT code, with a search for lower electronic states (5 atoms): 7 s on 8 vCPUs (AMD EPYC).", "HSE06-D3(BJ) single point of a molecule in our DFT code, with a search for lower electronic states (5 atoms): 12 s on 8 vCPUs (AMD EPYC).", "ωB97M-V single point of a molecule in our DFT code, with a search for lower electronic states (5 atoms): 30 s on 8 vCPUs (AMD EPYC).", "rev-vdW-DF2 single point in our DFT code, with a search for lower electronic states (159 atoms): 61 s on 16 vCPUs (AMD EPYC).", "RPBE single point in our DFT code, with a search for lower electronic states (159 atoms): 31 s on 16 vCPUs (AMD EPYC).", "HSE06-D3(BJ) single point in our DFT code, with a search for lower electronic states (159 atoms): 14 s on one H200.", "ωB97M-V single point in our DFT code, with a search for lower electronic states (159 atoms): 22 s on one H200.", "rev-vdW-DF2 single points on 3 structures in our DFT code, with a search for lower electronic states (159 atoms): 174 s on 16 vCPUs (AMD EPYC).", "RPBE single points on 3 structures in our DFT code, with a search for lower electronic states (159 atoms): 121 s on 16 vCPUs (Intel Xeon).", "HSE06-D3(BJ) single points on 3 structures in our DFT code, with a search for lower electronic states (159 atoms): 43 s on one H200.", "ωB97M-V single points on 3 structures in our DFT code, with a search for lower electronic states (159 atoms): 64 s on one H200.", "r²SCAN+rVV10 force constants by finite differences in our DFT code, 4 runs (154 to 159 atoms): 397 to 685 s each on 16 vCPUs (AMD EPYC).", "r²SCAN+rVV10 force constants by finite differences in our DFT code (5 atoms): 54 s on 8 vCPUs (AMD EPYC)."]}